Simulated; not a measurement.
{"formula": "Na2SrNpTe4", "space_group": "P2/m", "property": "orbital make-up of the electronic states", "method": {"name": "r²SCAN+rVV10, with Löwdin's projections of the states", "program": "our DFT code", "known_error": "In our tests on 61 crystals, our DFT code and VASP agreed within 0.05 eV on a centre and 1 point on a share nine times in ten, but another choice of orbitals often changes a share by 10 to 60% of itself, and typically moves a centre by 0.1 eV, or by 0.3 for an early metal's d and 0.7 for a metal's p."}, "notes": ["Our DFT code projects the states on free atoms' orbitals, made orthogonal by Löwdin's method, and our own script averages over energy, so counts and shares are approximate.", "A shell's centre is the mean energy of the middle 80% of its filled states, over all its element's atoms, and its marks are the means around their 10% and 90% points. Its count includes its share of the bonds, so a formally empty shell has one too.", "Energies are from the valence-band top, and states are counted down to −12 eV, or −17 for Np 6d, Te 5s and Te 5p. A shell may have gaps between its marks, so its centre is a mean and needn't be a level. Weight in a distant band can pull a mark far out, and the centre too.", "In reality the 5f states of Np are much changed by spin–orbit coupling and by correlation, which are left out, so their figures are only a rough guide.", "The shares of the highest filled and the lowest empty state are means over any states that are degenerate with them. Those within 0.3 eV can differ, since a flatter band nearby can outweigh that state.", "The rest of the states lies in shells that aren't named, such as most elements' outer s, or in no orbital, as between the atoms. Most metals' empty p shells aren't projected on, so their neighbours' counts and shares take in part of that weight.", "The empty d shell of Sr is projected on for the shares, and not for the counts.", "The d shells of Sr and Np are wide enough to take in part of the neighbours' states, so their weight in the filled states can be too high.", "These states are calculated without spin–orbit coupling, which would split Te 5p.", "The remaining notes are on the crystal's structure and ground state.", "A partly filled 5f shell has several states in r²SCAN, and a calculation can end in one that is up to 0.1 eV per atom above the lowest, with another gap and another ranking of the magnetic orders.", "The ground state's moments on neptunium are the spins alone, without the orbital moments that spin–orbit coupling brings. The real moments on neptunium, and their order, may be quite different, or they may vanish.", "With spin–orbit coupling a gap in r²SCAN+rVV10 is usually too narrow, so it needn't be nearer the real one than the gap without.", "r²SCAN+rVV10 can choose the wrong magnetic order, or give one to a crystal that really has none."], "caution": "The crystal's structure or ground state is in some doubt; see the notes after the results.", "structure": {"cell": {"a": 7.744, "b": 4.528, "c": 8.013, "beta": 109.05}, "sites": [["Na", "1a", 0, 0, 0], ["Na", "1f", 0, 0.5, 0.5], ["Sr", "1e", 0.5, 0.5, 0], ["Np", "1g", 0.5, 0, 0.5], ["Te", "2m", 0.2573, 0, 0.731], ["Te", "2n", 0.2623, 0.5, 0.2692]], "relaxed_in": "r²SCAN+rVV10", "starting_structure": "a calculated one from the Alexandria database"}, "values": {"filled_shells": {"Np 6d": {"electrons_per_atom": 2.3, "centre_eV": null, "lower_mark_eV": null, "upper_mark_eV": -1.1}, "Np 5f": {"electrons_per_atom": 4.0, "centre_eV": -1.15, "lower_mark_eV": -1.8, "upper_mark_eV": -0.5}, "Te 5s": {"electrons_per_atom": 1.7, "centre_eV": -10.0, "lower_mark_eV": -10.4, "upper_mark_eV": -9.4}, "Te 5p": {"electrons_per_atom": 4.8, "centre_eV": -1.54, "lower_mark_eV": -2.7, "upper_mark_eV": -0.6}}, "shares_within_0.3_eV_of_the_valence_band_top_percent": {"Te 5p": 72, "Np 5f": 23, "Sr 4d": 2, "Np 6d": 1, "the rest": 2}, "shares_within_0.3_eV_of_the_conduction_band_bottom_percent": {"Np 5f": 78, "Te 5p": 17, "Np 6d": 2, "Sr 4d": 1, "the rest": 2}, "shares_of_the_highest_filled_state_percent": {"Te 5p": 65, "Np 5f": 33, "the rest": 1}, "shares_of_the_lowest_empty_state_percent": {"Np 5f": 78, "Te 5p": 19, "the rest": 3}}, "ground_state": {"method": "r²SCAN+rVV10", "program": "our DFT code", "energy_above_hull_meV_per_atom": 49, "magnetic_order": "antiferromagnetic"}, "notes_on_the_results": {"notes": ["Part of Np 6d lies far down, among the s bands, which pull its lower mark down to −10.0 eV, and can pull its centre too, which comes out at −2.90 eV, so neither is given as a value.", "The remaining notes are on the crystal's structure and ground state.", "In r²SCAN+rVV10, a gap as narrow as this crystal's is often half the real one, or less."]}, "run_times": {"this_property": ["Our DFT code, r²SCAN+rVV10 single point with density of states, 2 runs (16 atoms, 84 k-points, 336-point k-mesh for the density of states, spin-polarised): 4.9 to 5.8 min each on 16 vCPUs (Intel Xeon).", "Of these, the runs added for the analysis of the shells (methods run: r²SCAN+rVV10) used 92 vCPU-minutes.", "Of these, the runs added for the analysis of the band edges (methods run: r²SCAN+rVV10) used 78 vCPU-minutes.", "A calculation may also rest on runs that weren't added for it."]}}